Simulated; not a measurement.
{"material": "amorphous Ge₂₈Si₂₁Ga₂₀Te₃₁", "family": "selector and phase-change alloys", "design": {"base": "Ge", "second": "Si", "second_percent": 21, "third": "Te", "third_percent": 31, "fourth": "Ga", "fourth_percent": 20}, "nominal_atomic_percent": {"Ga": 20.0, "Ge": 28.0, "Si": 21.0, "Te": 31.0}, "method": "One cell of this glass, which learned potentials quenched from the melt and DFT then relaxed. One cell's values scatter about the glass's. The melts were cooled under a load, which was chosen to bring six trial glasses near their measured densities. So fast a quench leaves more disorder than a real glass has, and the composition may really crystallise or unmix. VASP then calculated the cells in r²SCAN+rVV10 at one k-point, without spin. A cell counts as relaxed if no force is over 0.15 eV/Å. A learned potential proposes how the ions follow a strain or a field, and directions in which it slides are pinned. That can leave one cell's modulus a fifth too high. The moduli are Voigt's averages, an upper bound. Neighbours are counted within 0.4 Å of the sum of their covalent radii but not across four-membered rings, and their means are over the atoms. The mean bond length averages each kind of bond's median. The formation energy is from the elements' crystals and molecules, whose runs had their own cutoff and k-meshes, with no correction. The electrons' responses are plain r²SCAN's. The spectrum is of independent electrons on a finer mesh, with the empty bands raised by HSE06's shift. Tauc's line is fitted where α is 100,000 to 400,000 per cm. The index is at 1550 nm, from that spectrum alone. The index leaves out the defects' absorption, below the Tauc gap or under 0.25 eV in r²SCAN. A nearly gapless cell's index can be a fifth from the others'.", "check_against_measurements": {"summary": "Against measurements on chalcogenide films and glasses, this method's mean error, and its root-mean-square error in a change, were: density 3% low and 4% (32 cases, and 1 with no value); Young's modulus 14% low and 20% (32 cases); index 7% high and 11% (18 cases); dielectric constant κ 4% high and 24% (8 cases, and 2 with no value); Tauc gap 22% low and 29% (27 cases). Over amorphous materials of all sorts, they were 1% high and 2% for 50 bond lengths, and 1% high and 13% for 53 coordination numbers. Between like materials the Tauc gap did no better than predicting no change. There were too few cases to judge dielectric constant κ. No formation energy or thermal conductivity was compared.", "properties": {"density": {"bar": "met", "least_change_taken_as_resolved": "10%"}, "Young's modulus": {"bar": "missed, with an error in a change of 20%, against a bar of 13% and 44% for predicting no change", "least_change_taken_as_resolved": "22%"}, "refractive index": {"bar": "missed, with an error in a change of 11%, against a bar of 3.5% and 22% for predicting no change", "least_change_taken_as_resolved": "13%"}, "mean bond length": {"bar": "missed, with an error in a change of 2.7% among films, against a bar of 2% and 22% for predicting no change", "least_change_taken_as_resolved": "4%"}, "mean coordination number": {"bar": "missed, with an error in a change of 13% (15% among films), against a bar of 10% and 69% for predicting no change", "least_change_taken_as_resolved": "17%"}}, "failed": {"Tauc gap, between like materials": "an error in a change of 29%, against a bar of 9% and 24% for predicting no change"}}, "atoms_in_the_cell": {"Ga": 20, "Ge": 28, "Si": 21, "Te": 31}, "density_g_per_cm3": 5.006, "youngs_modulus_gpa": 59.447, "mean_coordination": 3.52, "mean_bond_length_angstrom": 2.544, "formation_energy_ev_per_atom": 0.012, "bulk_modulus_gpa": 39.459, "shear_modulus_gpa": 23.799, "failures": [], "structure_from_the_learned_potential": {"cubic_cell_side_angstrom": 13.805, "positions_angstrom": {"Ga": [[8.916, 2.13, 1.199], [1.066, 1.293, 1.738], [10.222, 13.543, 11.892], [8.583, 2.757, 10.361], [10.971, 13.38, 6.391], [4.449, 4.576, 9.623], [4.52, 0.955, 0.032], [7.955, 6.799, 10.244], [9.168, 8.156, 3.209], [8.606, 2.815, 5.196], [2.986, 2.234, 5.649], [5.077, 7.937, 4.607], [3.353, 8.717, 8.941], [3.262, 12.483, 10.828], [6.755, 3.519, 3.679], [1.832, 3.895, 12.349], [12.281, 8.504, 9.392], [1.471, 9.314, 2.291], [9.923, 5.302, 13.389], [7.437, 9.258, 7.833]], "Ge": [[2.023, 7.554, 10.736], [3.885, 12.562, 7.106], [1.58, 2.363, 10.426], [0.708, 1.968, 6.371], [11.205, 12.02, 1.398], [12.723, 2.918, 4.933], [10.73, 3.575, 6.32], [0.61, 13.263, 6.311], [12.975, 11.771, 13.552], [10.754, 6.032, 6.101], [11.387, 0.509, 8.588], [11.948, 11.164, 3.545], [9.381, 10.814, 0.348], [0.279, 3.113, 8.472], [10.875, 0.681, 1.563], [0.449, 0.044, 13.453], [12.761, 1.307, 3.081], [6.521, 13.691, 4.789], [5.121, 10.274, 4.113], [8.726, 6.032, 4.36], [8.647, 7.259, 12.589], [12.278, 8.207, 13.52], [4.282, 10.941, 12.54], [12.668, 13.214, 4.65], [10.184, 9.147, 12.585], [1.173, 0.071, 11.089], [10.844, 11.006, 7.014], [0.454, 5.549, 8.348]], "Si": [[4.266, 1.215, 7.448], [13.183, 6.331, 6.269], [11.732, 2.83, 8.381], [11.865, 11.869, 11.397], [9.276, 10.537, 8.763], [13.719, 8.549, 5.759], [13.216, 9.146, 3.538], [0.31, 9.746, 0.205], [2.52, 12.57, 5.122], [4.404, 6.209, 3.185], [3.8, 2.256, 9.558], [9.363, 0.554, 9.845], [2.768, 10.623, 3.887], [13.13, 12.995, 9.797], [12.28, 6.014, 12.415], [12.937, 9.893, 7.514], [10.814, 10.017, 10.51], [13.539, 6.728, 10.41], [0.494, 11.713, 8.174], [2.772, 11.204, 8.764], [7.888, 9.484, 1.605]], "Te": [[3.072, 6.076, 7.822], [2.521, 8.854, 5.749], [6.13, 11.331, 6.353], [5.18, 0.811, 11.182], [3.007, 2.99, 0.799], [0.279, 5.074, 4.295], [2.629, 7.01, 1.63], [7.753, 12.51, 9.247], [10.864, 4.087, 10.316], [6.503, 8.355, 13.623], [9.705, 10.348, 4.714], [6.517, 11.454, 2.339], [9.159, 0.235, 4.525], [5.89, 8.685, 9.902], [1.816, 9.847, 11.997], [10.154, 4.357, 2.12], [8.007, 3.416, 12.845], [6.594, 5.583, 2.07], [7.06, 4.614, 9.056], [13.753, 4.696, 0.105], [3.22, 12.509, 0.608], [11.858, 1.51, 13.063], [6.754, 1.486, 7.02], [6.906, 7.178, 6.279], [11.696, 7.526, 2.268], [10.03, 7.303, 8.363], [3.707, 5.799, 11.901], [4.507, 4.259, 4.93], [8.051, 12.789, 13.184], [3.155, 0.621, 3.544], [6.51, 1.377, 2.051]]}}, "structure_relaxed_by_dft": {"cubic_cell_side_angstrom": 13.829, "positions_angstrom": {"Ga": [[8.913, 2.057, 1.175], [1.056, 1.282, 1.713], [10.239, 13.603, 11.939], [8.635, 2.796, 10.359], [10.98, 13.366, 6.411], [4.42, 4.612, 9.574], [4.543, 0.914, 13.798], [7.947, 6.822, 10.284], [9.197, 8.127, 3.259], [8.681, 2.847, 5.087], [2.978, 2.257, 5.55], [5.288, 7.939, 4.595], [3.293, 8.705, 8.911], [3.251, 12.6, 10.815], [6.8, 3.539, 3.586], [1.828, 3.907, 12.344], [12.327, 8.567, 9.493], [1.528, 9.303, 2.291], [9.914, 5.288, 13.453], [7.406, 9.338, 7.886]], "Ge": [[1.986, 7.56, 10.742], [3.917, 12.622, 7.116], [1.529, 2.396, 10.416], [0.718, 2.026, 6.335], [11.242, 12.016, 1.394], [12.719, 2.948, 4.918], [10.752, 3.563, 6.334], [0.659, 13.318, 6.316], [12.998, 11.774, 13.549], [10.735, 6.027, 6.235], [11.412, 0.487, 8.605], [12.03, 11.186, 3.543], [9.367, 10.812, 0.438], [0.266, 3.158, 8.449], [10.9, 0.643, 1.591], [0.364, 0.077, 13.454], [12.786, 1.313, 3.082], [6.512, 13.821, 4.865], [5.137, 10.3, 4.205], [8.828, 6.026, 4.474], [8.593, 7.278, 12.668], [12.314, 8.223, 13.538], [4.406, 10.915, 12.401], [12.704, 13.241, 4.685], [10.175, 9.143, 12.674], [1.145, 0.105, 11.124], [10.821, 11.011, 7.047], [0.421, 5.586, 8.367]], "Si": [[4.24, 1.258, 7.416], [13.169, 6.364, 6.288], [11.753, 2.792, 8.385], [11.87, 11.906, 11.408], [9.257, 10.576, 8.821], [13.691, 8.586, 5.795], [13.269, 9.156, 3.548], [0.341, 9.755, 0.196], [2.566, 12.61, 5.108], [4.495, 6.225, 3.191], [3.751, 2.29, 9.522], [9.395, 0.571, 9.867], [2.76, 10.606, 3.968], [13.153, 13.025, 9.813], [12.318, 5.994, 12.49], [12.939, 9.93, 7.574], [10.765, 10.048, 10.588], [13.538, 6.726, 10.471], [0.502, 11.749, 8.177], [2.791, 11.257, 8.784], [7.853, 9.467, 1.684]], "Te": [[3.046, 6.019, 7.743], [2.453, 8.836, 5.803], [6.195, 11.42, 6.422], [5.179, 0.816, 11.119], [3.031, 2.941, 0.743], [0.245, 5.11, 4.298], [2.634, 6.949, 1.705], [7.742, 12.582, 9.299], [10.943, 4.06, 10.352], [6.396, 8.44, 13.705], [9.756, 10.369, 4.679], [6.469, 11.475, 2.366], [9.184, 0.216, 4.539], [5.844, 8.675, 9.912], [1.857, 9.845, 12.012], [10.126, 4.284, 2.155], [8.046, 3.383, 12.865], [6.595, 5.585, 1.922], [7.072, 4.635, 9.083], [13.802, 4.661, 0.148], [3.376, 12.404, 0.51], [11.889, 1.544, 13.102], [6.75, 1.597, 7.064], [7.024, 7.197, 6.352], [11.74, 7.527, 2.275], [10.053, 7.36, 8.475], [3.684, 5.835, 11.885], [4.602, 4.281, 4.958], [8.035, 12.713, 13.155], [3.192, 0.608, 3.453], [6.506, 1.317, 1.992]]}}, "run_times": ["melt and quench on a learned NEP in LAMMPS, and an anneal on PET-MAD-S 1.6, 6 runs (100 atoms): 1,034 to 1,267 s each on 4 vCPUs (AMD EPYC).", "r²SCAN+rVV10 relaxation in VASP, 6 runs (100 atoms): 401 to 1,454 s each on 16 vCPUs (AMD EPYC, Intel Xeon).", "r²SCAN response to a field in VASP, with no result, 2 runs: 84 to 98 s each on 16 vCPUs (AMD EPYC, Intel Xeon).", "r²SCAN+rVV10 elastic constants in VASP, 6 runs (100 atoms): 802 to 990 s each on 16 vCPUs (AMD EPYC, Intel Xeon).", "HSE06 levels in VASP, 4 runs (100 atoms): 106 to 428 s each on 16 vCPUs (AMD EPYC, Intel Xeon).", "r²SCAN optical spectrum in VASP, 4 runs (100 atoms): 301 to 571 s each on 16 vCPUs (AMD EPYC, Intel Xeon).", "r²SCAN response to a field in VASP, 2 runs (100 atoms): 1,155 to 2,627 s each on 16 vCPUs (AMD EPYC, Intel Xeon).", "r²SCAN+rVV10 force constants in VASP, 2 runs (100 atoms): 565 to 709 s each on 16 vCPUs (AMD EPYC)."]}